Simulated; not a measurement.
{"formula": "La3Zn2As6", "space_group": "C2/m", "property": "relaxed structure and formation energy", "method": {"name": "r²SCAN", "program": "dft", "known_error": "On compounds other than oxides and halides in our tests, it missed measured formation enthalpies by 0.06 eV per atom and volumes by 1.6% on average. Its competing phases and elements may have used any of our builds. Put on one zero, their energies agreed within 0.13 meV per atom in nine of ten, but about one magnetic run in fifty ended in another state."}, "notes": ["A learned potential took the relaxation's first steps, and DFT finished it. No distortion of lower symmetry was looked for, except any that an order of spins or orbitals brings, so the crystal may be unstable against one.", "The hull is built from a list of measured and predicted phases of these elements, in the same method. Most of those were relaxed by a learned potential and then loosely by DFT, which in a few left the potential's cell as it was.", "The states at the Fermi level are averaged over about 0.1 eV.", "A label such as La1 counts that element's sites, in the structure's order.", "The formation energy is relative to double hcp La, hcp Zn and black As (not its usual form).", "Our list of phases has no other structure of this formula, so none was compared."], "structure": {"cell": {"a": 21.079, "b": 4.056, "c": 12.24, "beta": 101.16}, "sites": [["La", "4i", 0.113, 0, 0.8668], ["La", "4i", 0.1142, 0, 0.5428], ["La", "4i", 0.1155, 0, 0.2049], ["Zn", "4i", 0.2514, 0, 0.0962], ["Zn", "4i", 0.2515, 0, 0.4039], ["As", "2a", 0, 0, 0], ["As", "2d", 0, 0.5, 0.5], ["As", "4i", 0.002, 0, 0.3344], ["As", "4i", 0.3218, 0, 0.605], ["As", "4i", 0.3223, 0, 0.9434], ["As", "4i", 0.3279, 0, 0.2753], ["As", "4i", 0.4983, 0, 0.833]], "relaxed_in": "r²SCAN", "before_relaxation": {"source": "a guess, made by putting other elements into another crystal's structure, and relaxing or resizing it with learned potentials", "space_group": "C2/m", "cell": {"a": 20.71, "b": 4.086, "c": 12.302, "beta": 101.38}, "sites": [["La", "4i", 0.1132, 0, 0.8677], ["La", "4i", 0.1148, 0, 0.5426], ["La", "4i", 0.1165, 0, 0.2054], ["Zn", "4i", 0.2512, 0, 0.0947], ["Zn", "4i", 0.2514, 0, 0.4048], ["As", "2a", 0, 0, 0], ["As", "2d", 0, 0.5, 0.5], ["As", "4i", 0.0024, 0, 0.3346], ["As", "4i", 0.3217, 0, 0.6053], ["As", "4i", 0.3224, 0, 0.9428], ["As", "4i", 0.3274, 0, 0.2747], ["As", "4i", 0.498, 0, 0.8323]]}}, "values": {"formation_energy_eV_per_atom": -1.094, "energy_above_hull_meV_per_atom": 16, "cohesive_energy_eV_per_atom": 4.0, "band_gap_eV": 0.0, "states_at_fermi_level_per_eV_per_atom": 0.1, "unenhanced_sommerfeld_coefficient_mJ_per_K2_per_mol_of_atoms": 0.24, "density_g_per_cm3": 6.45, "volume_Å3_per_atom": 23.33, "magnetic_order": "none", "dimensions_of_bonding": 3, "is_polar": false, "nearest_neighbours_Å": {"Zn–As": 2.46, "As–As": 2.87, "La–As": 3.08}, "neighbours": {"La1 and La2": "8 As at 3.08 to 3.19 Å, 3 Zn at 3.44 to 3.64 Å and 4 La at 3.97 to 4.14 Å", "La3": "8 As at 3.11 to 3.18 Å and 2 Zn at 3.38 Å", "Zn1 and Zn2": "4 As at 2.46 to 2.62 Å, 2 Zn at 3.10 to 3.12 Å and 3 La at 3.38 to 3.46 Å [ZnAs₄ tetrahedron, angles 106 to 116°]", "As1, As2, As3 and As7": "4 As at 2.87 to 2.88 Å and 4 La at 3.10 to 3.14 Å", "As4 and As5": "3 Zn at 2.54 to 2.62 Å and 4 La at 3.17 to 3.19 Å", "As6": "2 Zn at 2.46 Å (100° apart) and 4 La (2 at 3.08 and 2 at 3.09 Å)"}, "lowest_mixture_of_other_formulas": [{"formula": "LaAs", "space_group": "Fm-3m", "share_of_atoms": 0.5, "formation_energy_eV_per_atom": -1.838, "structure_is_from": "the Materials Project"}, {"formula": "ZnAs2", "space_group": "P2_1/c", "share_of_atoms": 0.341, "formation_energy_eV_per_atom": -0.223, "structure_is_from": "the Materials Project"}, {"formula": "LaZn3As3", "space_group": "R-3", "share_of_atoms": 0.159, "formation_energy_eV_per_atom": -0.723, "structure_is_by_analogy": true}], "energy_above_that_mixture_meV_per_atom": 16}, "notes_on_the_results": {"notes": ["Through their 8 As, La1 and La2 each share faces with 5 La, edges with 3 Zn, and corners with 8 La and 4 Zn. Through its 8 As, La3 shares faces with 5 La, edges with 2 Zn, and corners with 8 La and 8 Zn. Through its 4 As, each Zn shares edges with 4 La and 2 Zn, and corners with 8 La and 3 Zn (Zn–As–Zn 100 to 106°).", "The LaZn₃As₃ in the mixture lies 3 meV per atom below a measured form, which is in space group Pnma (COD 4326722).", "The relaxed crystal is itself among the listed phases, one built by analogy with a form of La₃Cd₂As₆.", "No lower state came from starting with parallel spins."]}, "run_times": {"relaxation_and_ground_state": ["The learned potential PET-MAD, first guess at the structure, which DFT may not use (22 atoms): 10 s on 4 vCPUs (AMD EPYC).", "r²SCAN single point, 5 runs (22 atoms): from 7 s (81 k-points, light settings) to 57 s (192 k-points) on 16 vCPUs, summing to 2.0 min.", "r²SCAN relaxation (22 atoms, 81 k-points, 7 steps): 24 s on 16 vCPUs (AMD EPYC).", "r²SCAN single point with band energies (22 atoms, 120 k-points, bands at 138 k-points): 39 s on 16 vCPUs (AMD EPYC).", "Together these used 49 vCPU-minutes."]}}